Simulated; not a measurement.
{"formula": "Ta5As4", "space_group": "I4/m", "property": "surface energy and work function", "of": {"face": "(3 1 0)", "termination": "As (out of TaAs), with Ta at 0.25 Å, As at 1.10 Å, Ta (out of TaAs) at 1.85 Å and Ta at 2.47 Å beneath it as cut"}, "method": {"name": "r²SCAN on a slab", "program": "dft", "known_error": "In our r²SCAN tests, work functions were 0.2 eV too low on average and up to 0.7 (37 faces of 16 crystals), and five elements' mean surface energies within 21% of measurement; compounds' are untested."}, "notes": ["The surface stress is rough: in our test on one face of a metal, it went from 0.8 to 1.9 N/m with the mesh and the thickness.", "The cut isn't flat, but goes round some atoms.", "The cut breaks 11.2 Ta–As (2.63 Å) and 11.2 Ta–Ta (3.10 Å) bonds per nm², for the two new faces together.", "The slab is bare and stoichiometric. A learned potential (PET-OMat) chose its cut and starting positions, from which r²SCAN relaxed it. A reconstruction may have been missed, and no other thickness was tried.", "The values leave out spin–orbit coupling."], "values": {"surface_energy_J_per_m2": 1.44, "work_function_eV": 3.84, "tensile_surface_stress_averaged_over_directions_N_per_m": -0.3, "outer_atoms_move_out_from_slab_middle_A": {"As": -0.1}}, "structure": {"cell": {"a": 9.837, "c": 3.446}, "sites": [["Ta", "2a", 0, 0, 0], ["Ta", "8h", 0.3054, 0.3686, 0], ["As", "8h", 0.0526, 0.2826, 0]], "relaxed_in": "r²SCAN", "starting_structure": "a measured one from the Crystallography Open Database", "slab": {"atoms": 36, "thickness_A": 12.4, "surface_cell": {"a": 3.45, "b": 15.65, "gamma": 83.7}}}, "ground_state": {"method": "r²SCAN", "program": "dft", "energy_above_hull_meV_per_atom": 0, "magnetic_order": "none"}, "run_times": {"this_property": ["The learned potential PET-OMat, first guess at the structure, which DFT may not use (9 atoms): 7 s on 4 vCPUs (Intel Xeon).", "The learned potential PET-OMat, screening and relaxations of candidate slabs, 3 runs (at most 112 atoms): from 41 s (1 face) to 3.7 min (14 faces) on 16 vCPUs (AMD EPYC), summing to 5.1 min.", "r²SCAN relaxation in a fixed cell, 3 runs (cell with vacuum): from 37 s (18 atoms, 66 k-points, 5 steps) to 90 s (36 atoms, 33 k-points, 6 steps) on 16 vCPUs (AMD EPYC), summing to 2.8 min.", "r²SCAN single point, 6 runs: from 34 s (18 atoms, 128 k-points, cell with vacuum) to 1.7 min (36 atoms, 64 k-points, cell with vacuum) on 16 vCPUs (AMD EPYC), summing to 4.7 min.", "Together these used 3.4 vCPU-hours.", "These runs were for 3 cuts of its faces together."]}}